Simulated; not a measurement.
{"formula": "CaWON2", "space_group": "P1", "property": "spin–orbit splittings at the band edges", "method": {"name": "r²SCAN with spin–orbit coupling", "program": "dft", "known_error": "In our tests on 11 semiconductors with no atom heavier than tellurium, r²SCAN's split-off energies were typically 5% under the measured ones (in Carrier and Wei, arXiv:cond-mat/0403409), while its gaps are usually too narrow, and its spin splittings have had only one test against measurement (Sakano et al., arXiv:1205.3005)."}, "notes": ["The bands, and so the gap, were made self-consistent with spin–orbit coupling, with no atom moved.", "Coordinates of k are in the reciprocal axes of the conventional cell."], "values": {"r²SCAN_gap_without_the_coupling_eV": 1.07, "r²SCAN_gap_with_the_coupling_eV": 1.05, "valence_top_at": "near k = (0.46, 0.46, −0.08)", "conduction_bottom_at": "near k = (0, 0.06, −0.02)", "valence_spin_splitting_meV": 1, "valence_spin_splitting_coefficient_α_eV_Å": "under 0.05", "conduction_spin_splitting_meV": 19, "conduction_spin_splitting_coefficient_α_eV_Å": 0.19}, "structure": {"cell": {"a": 5.516, "b": 5.533, "c": 9.632, "alpha": 74.29, "beta": 73.61, "gamma": 60.7}, "sites": [["Ca", "1a", 0, 0, 0], ["Ca", "1a", 0.2383, 0.2488, 0.2526], ["Ca", "1a", 0.4919, 0.49, 0.4991], ["Ca", "1a", 0.7449, 0.7788, 0.7348], ["W", "1a", 0.0939, 0.1504, 0.6344], ["W", "1a", 0.3542, 0.3984, 0.8727], ["W", "1a", 0.6291, 0.6328, 0.1173], ["W", "1a", 0.8778, 0.8561, 0.3672], ["O", "1a", 0.0791, 0.9032, 0.5303], ["O", "1a", 0.5181, 0.0271, 0.5312], ["O", "1a", 0.5618, 0.3766, 0.0441], ["O", "1a", 0.7846, 0.2494, 0.3019], ["N", "1a", 0.0203, 0.4843, 0.0339], ["N", "1a", 0.2112, 0.3155, 0.7521], ["N", "1a", 0.232, 0.717, 0.255], ["N", "1a", 0.2987, 0.7505, 0.7863], ["N", "1a", 0.487, 0.9447, 0.992], ["N", "1a", 0.6839, 0.8099, 0.2595], ["N", "1a", 0.7647, 0.2073, 0.7671], ["N", "1a", 0.9605, 0.4802, 0.502]], "relaxed_in": "r²SCAN", "starting_structure": "a calculated one from the Open Quantum Materials Database"}, "ground_state": {"method": "r²SCAN", "program": "dft", "energy_above_hull_meV_per_atom": 0, "magnetic_order": "none"}, "notes_on_the_results": {"notes": ["Without the coupling, neither edge is a threefold level that lies clear of the other bands, so no split-off energy is given.", "Spins at the valence edge: the band's two branches lie within 1 meV of each other. Near the zone-boundary point k = (0.5, 0.5, 0) they have no splitting that is linear in k, or one with a coefficient under 0.05 eV Å. The fit gives about 0.037, which is too small to be resolved here.", "Spins at the conduction edge: the band's two branches lie 19 meV apart. The edge lies 0.086 Å⁻¹ from Γ, where time reversal makes them meet, and 5.2 meV lower than the band there. Near Γ they part by 2αk, with a linear coefficient α of 0.19 eV Å roughly along [3 2 0], 0.08 roughly along [1 −1 0], and next to nothing at right angles to both. The edge's offset is partly in a direction with less splitting, and parts the levels only as 0.048 Å⁻¹ would at the largest α. The spins point towards the point or away from it, in a radial pattern, one way where k lies roughly along [3 1 −1] and the other way where it lies across that. Their component along any one axis makes up at most 85% of their squared length, with each direction of k weighted by its splitting squared. Rashba's pattern makes up 7% of the spins' squared length, with the same weights.", "The remaining notes are on the crystal's structure and ground state.", "At its size, the gap in r²SCAN is typically 20 to 40% too narrow, by our tests, and can be under half the real one."]}, "run_times": {"this_property": ["r²SCAN+SOC single point with band energies (20 atoms, 32 k-points, with a search for the band edges over many further k-points): 81 s on 16 vCPUs (AMD EPYC)."]}}